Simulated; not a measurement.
{"formula": "ScO2", "space_group": "C2/m", "property": "point defect", "of": {"defect": "Cl on O's site", "site": ["O", "4i", 0.4012, 0, 0.5452]}, "method": {"name": "HSE06 supercell at one k-point, with the atoms held where r²SCAN left them after a search in PBEsol, and corrected for its size", "program": "VASP 6.6.1, with our DFT code for the band gap and the permittivities, and pydefect 0.10.1 for the correction", "known_error": "Twenty donors' levels were 0.13 eV from measured ones on average, but the eight deeper than 0.1 eV were 0.3 off and the worst 1.2."}, "notes": ["Charges from +1 to −1 were calculated, in a supercell of 96 atoms whose images lie 10.7 Å apart. There, at one mean-value k-point, away from Γ, VASP relaxed eleven defect structures with PBEsol, and then, with r²SCAN, the best at each charge that the defect held. A relaxation stops, often at its first step in the second functional, once it is predicted to gain under 4 meV more in the first or 8 meV in the second, and that gain is counted. One that runs out of steps may have up to 50 meV left. The size correction (after Kumagai and Oba) uses a static permittivity of 12.0 to 13.6 by axis. Of two sites it is on the one that is lowest at a charge of +1, by 0.39 eV in PBEsol. Its other charges were started only there, and on another site its levels may differ.", "Only the nearest neighbours are listed, so longer bonds may be left out.", "The remaining notes are on the crystal's structure and ground state.", "The gap in r²SCAN is typically 20 to 30% too narrow, by our tests."], "caution": "Some of these results are doubtful; see the notes after them.", "values": {"host_band_gap_eV": 5.32, "stable_charges": [1, -1], "further_charges_may_be_stable": true, "transition_levels": [{"charges": "+1/-1", "above_valence_band_eV": 2.87, "below_conduction_band_eV": 2.44}]}, "structure": {"cell": {"a": 6.569, "b": 3.368, "c": 5.746, "beta": 95.8}, "sites": [["Sc", "4i", 0.1784, 0, 0.2254], ["O", "4i", 0.1426, 0, 0.8536], ["O", "4i", 0.4012, 0, 0.5452]], "relaxed_in": "r²SCAN", "starting_structure": "a calculated one from the Open Quantum Materials Database"}, "ground_state": {"method": "r²SCAN", "program": "our DFT code", "energy_above_hull_meV_per_atom": 77, "magnetic_order": "none"}, "notes_on_the_results": {"notes": ["VASP then ran HSE06 on three of the defect's structures and on the perfect cell, with the atoms held. Those are the states that were stable in r²SCAN or might become so, and the hybrid hasn't tested any other charge. The valence-band top is the perfect cell's highest level, moved by r²SCAN's step from its k-point to the true top, and the gap of 5.3 eV is HSE06's by our DFT code.", "As the Fermi level rises through the gap, the defect's charge goes from +1 to −1. (+1/−1) lies 2.87 eV above the valence-band top and 2.44 eV below the conduction-band bottom. It takes more than one electron at once, but there the charge 0 lies 0.02 eV higher, so near that a negative U isn't shown.", "Counting from the valence-band top, the study from r²SCAN's energies, in the same gap, has (+1/0) at 2.73 eV; (0/−1) at 2.85 eV.", "At a charge of +1, it has 1 O at 1.61 Å, where O had 1 O at 1.45 Å. At a charge of −1, it has 4 O at 2.28 to 2.68 Å and 3 Sc at 2.34 to 2.41 Å, where O had 4 O at 1.45 to 2.62 Å and 3 Sc at 2.23 Å, and one O atom has moved 0.8 Å away from the defect's site.", "At a charge of +1, HSE06 leaves a force of 0.9 eV/Å, net of any in the perfect cell, on an atom, so that state might gain up to some tenths of an eV by relaxing.", "HSE06 often makes so wide a gap too narrow, by a few tenths of an eV or, in the widest, by over 2 eV, so levels may lie further from one edge or both than is given, and one just inside the true gap may be missed."]}, "run_times": {"this_property": ["Our DFT code, r²SCAN single point (6 atoms, 160 k-points): 4 s on 4 vCPUs (Intel Xeon 6975P-C).", "Our DFT code, HSE06 single point with band energies (6 atoms, 100 k-points, bands at 8 k-points): 19 s on 16 vCPUs (AMD EPYC).", "Our DFT code, r²SCAN single point with band energies (6 atoms, 300 k-points, bands at 4 k-points): 3 s on 4 vCPUs (AMD EPYC 9R45).", "Our DFT code, r²SCAN DFPT Γ-point phonons, permittivity and Born charges with their ground state (6 atoms, 160 k-points, further k-points of its own for the field's response): 13 s on 4 vCPUs (Intel Xeon 6975P-C).", "pydefect, finite-size charge corrections, 12 runs: 2 to 3 s each on 4 vCPUs (AMD EPYC), summing to 34 s.", "Its runs, timed or not, include those on the perfect crystal, and the semilocal search for the defect's structures."]}}